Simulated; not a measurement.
{"formula": "YHI2", "space_group": "R3m", "property": "relaxed structure and formation energy", "method": {"name": "r²SCAN+rVV10", "program": "our DFT code", "known_error": "On layered crystals in our tests, it missed measured formation enthalpies by 0.08 eV per atom and volumes by 1.9% on average. Its competing phases and elements may have used any of our builds. Put on one zero, their energies agreed within 0.13 meV per atom in nine of ten, but about one magnetic run in fifty ended in another state."}, "notes": ["A learned potential took the relaxation's first steps, and DFT finished it. No distortion of lower symmetry was looked for, except any that an order of spins or orbitals brings, so the crystal may be unstable against one.", "The values with spin–orbit coupling rest on a further run, with no atom moved. All the others leave it out. In our tests on six compounds, our DFT code and VASP differed by 0.01 eV per atom on average in the coupling's effect on the formation energy.", "The hull is built from a list of measured and predicted phases of these elements, in the same method. Most of those were relaxed by a learned potential and then loosely by DFT, which in a few left the potential's cell as it was.", "In our tests the cohesive energies of 22 transition metals missed by 0.4 eV per atom on average, and a compound carries its elements' errors in proportion.", "The formation energy leaves out zero-point energy, which matters with so much hydrogen.", "A label such as I1 counts that element's sites, in the structure's order.", "The formation energy is relative to hcp Y (ferromagnetic in r²SCAN+rVV10, unlike the real metal; the moments lower that metal by about 40 meV per Y atom), H₂ molecules and solid I₂.", "The gap of a halide in r²SCAN+rVV10 is typically 25 to 35% too narrow, by our tests.", "With spin–orbit coupling a gap in r²SCAN+rVV10 is usually too narrow, so it needn't be nearer the real one than the gap without."], "structure": {"cell": {"a": 3.984, "c": 23.173}, "sites": [["Y", "3a", 0, 0, 0], ["H", "3a", 0, 0, 0.3333], ["I", "3a", 0, 0, 0.5755], ["I", "3a", 0, 0, 0.7578]], "relaxed_in": "r²SCAN+rVV10", "before_relaxation": {"source": "a calculated one from the Open Quantum Materials Database", "space_group": "Cm", "cell": {"a": 6.931, "b": 4.002, "c": 8.564, "beta": 106.24}, "sites": [["Y", "2a", 0, 0, 0], ["H", "2a", 0.3333, 0, 0.9999], ["I", "2a", 0.5777, 0, 0.7426], ["I", "2a", 0.7556, 0, 0.2574]]}}, "values": {"formation_energy_eV_per_atom": -1.395, "energy_above_hull_meV_per_atom": 0, "cohesive_energy_eV_per_atom": 3.79, "band_gap_eV": 3.14, "gap_is_direct": false, "least_direct_gap_eV": 3.51, "density_g_per_cm3": 5.38, "volume_Å3_per_atom": 26.54, "magnetic_order": "none", "formation_energy_with_spin_orbit_eV_per_atom": -1.381, "band_gap_with_spin_orbit_eV": 2.98, "least_direct_gap_with_spin_orbit_eV": 3.33, "dimensions_of_bonding": 2, "is_polar": true, "nearest_neighbours_Å": {"Y–H": 2.3, "Y–I": 3.12}, "neighbours": {"Y": "3 H at 2.30 Å and 6 I at 3.12 Å", "H": "3 Y at 2.30 Å", "I1": "3 Y at 3.12 Å", "I2": "3 Y at 3.12 Å"}, "shortest_distances_of_other_pairs_Å": {"Y–Y": 3.98}, "lowest_mixture_of_other_formulas": [{"formula": "YI3", "space_group": "R-3", "share_of_atoms": 0.667, "formation_energy_eV_per_atom": -1.624, "structure_is_from": "the Materials Project"}, {"formula": "YH3", "space_group": "P6_3cm", "share_of_atoms": 0.333, "formation_energy_eV_per_atom": -0.739, "structure_is_from": "the Materials Project"}], "energy_above_that_mixture_meV_per_atom": -66}, "notes_on_the_results": {"notes": ["The crystal's relaxation began in space group Cm with 4 atoms in the primitive cell, and ended within 0.03 Å of the higher symmetry of space group R3m.", "Through its 3 H and 6 I, Y shares faces with 6 Y.", "The strongest bonds, judged by their lengths, form layers, and the shortest contact between those is I–I at 4.19 Å.", "Another structure of this formula, one from OQMD in space group P6_3/mmc, lies 1 meV per atom above the crystal, which counts as a tie, and has nearly the same volume.", "No moments survive from a start with parallel spins.", "The band gap is indirect, from a point near k = (0.02, 0.02, 1.5) to a point near k = (0.13, 0.13, 0). The least direct gap lies at the zone-boundary point k = (0, 0, 1.5). Here k is in the reciprocal axes of the conventional cell."]}, "run_times": {"relaxation_and_ground_state": ["The learned potential PET-MAD, first guess at the structure, which DFT may not use (4 atoms): 14 s on 4 vCPUs (AMD EPYC).", "Our DFT code, r²SCAN+rVV10 single point, 2 runs (4 atoms): 6 s (64 k-points) and 10 s (100 k-points, spin-polarised) on 4 vCPUs (AMD EPYC).", "Our DFT code, r²SCAN+rVV10 relaxation (4 atoms, 100 k-points, 6 steps): 13 s on 4 vCPUs (AMD EPYC).", "Our DFT code, r²SCAN+rVV10 relaxation (4 atoms, 405 k-points, 2 steps): 8 s on 16 vCPUs (AMD EPYC).", "Our DFT code, r²SCAN+rVV10 single point with band energies, 4 runs (4 atoms, 100 k-points): from 7 s (bands at 5 k-points) to 16 s (bands at 44 k-points) on 4 vCPUs, summing to 48 s.", "Our DFT code, r²SCAN+rVV10+SOC single point with band energies (4 atoms, 64 k-points, bands at 14 k-points): 13 s on 4 vCPUs (AMD EPYC).", "Our DFT code, r²SCAN+rVV10+SOC single point with band energies (4 atoms, 64 k-points, with a search for the band edges over many further k-points): 8 s on 16 vCPUs (AMD EPYC).", "Together these used 11 vCPU-minutes."]}}